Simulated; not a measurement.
{"formula": "NiPd5Se8", "space_group": "F-43m", "property": "optical response and colour of a metal", "method": {"name": "r²SCAN", "program": "dft", "known_error": "In our tests on 21 metals, its reflectance near 633 nm missed the measured one by 4 percentage points in the median, but by 19 to 28 in copper, TiN and AuAl₂, and in an earlier test by 38 in VN."}, "notes": ["The spectrum is that of independent particles, without local fields or spin–orbit coupling. The free electrons' damping isn't calculated, but taken as 0.1 eV. The transitions between bands are smeared by 0.1 eV, and their lifetimes, which would smooth peaks and dips, are left out.", "A reflectance is a flat surface's at normal incidence, and the colour is that of its mirror reflection in daylight. They and ε are means over polarisations. The film is free-standing and has that mean ε, and the sunlight is AM1.5G. The sphere is far smaller than the wavelength, and a value for a range is a mean over photon energy. The dip is the lowest clear local minimum from 390 to 750 nm, and its place is only rough.", "The lowest plasmon is taken as the first energy at which ε₁ rises through zero with an ε₂ under 2, or under 5 if that zero is sharp. The strongest peak of energy loss can lie far higher. Over 8 eV ε₁ often grazes zero, so the plasmon can be many eV wide, and another zero could have counted. Its energy hasn't been tested against measurement."], "values": {"unscreened_plasma_energy_of_free_electrons_eV": 2.94, "lowest_plasmon_eV": 19.18, "interband_onset_eV": null, "reflectance_percent": {"450 nm": 53, "550 nm": 54, "633 nm": 63, "650 nm": 63}, "permittivity_at_633_nm": {"ε1": -9.0, "ε2": 18}, "dip_in_reflectance": {"wavelength_nm": 510, "reflectance_percent": 45}, "interband_ε2": {"0.5 eV": 52, "0.75 eV": 45, "1 eV": 34, "1.25 eV": 37, "1.5 eV": 30, "2 eV": 17, "3 eV": 10, "5 eV": 4.3}, "plasmonic_quality_−ε1/ε2_at_633_nm": 0.49, "colour_CIELAB": {"L*": 79, "a*": 9, "b*": 3, "C*": 10}, "sunlight_absorbed_by_an_opaque_piece_percent": 40, "daylight_through_a_10_nm_film_percent": 33, "absorption_of_a_small_sphere_in_water_um2_per_um3": {"400 to 700 nm": 20, "700 to 1350 nm": 4.6}, "mean_interband_ε2_from_800_to_2500_nm": 39}, "structure": {"cell": {"a": 10.437}, "sites": [["Ni", "4a", 0, 0, 0], ["Pd", "4c", 0.25, 0.25, 0.25], ["Pd", "16e", 0.6254, 0.6254, 0.6254], ["Se", "16e", 0.3848, 0.3848, 0.3848], ["Se", "16e", 0.8706, 0.8706, 0.8706]], "relaxed_in": "r²SCAN", "starting_structure": "a calculated one from the Alexandria database"}, "ground_state": {"method": "r²SCAN", "program": "dft", "energy_above_hull_meV_per_atom": 44, "magnetic_order": "none"}, "notes_on_the_results": {"notes": ["The mean ε₁ first rises through zero at 0.42 eV, but with an ε₂ of 64 that is too damped to count as a plasmon. The lowest zero that is sharp, or has little loss, is the plasmon at 19.18 eV.", "Up to 8 eV, the mean ε₂ of the transitions between bands has local peaks of 14 at 2.6 eV and 4.8 at 6.9 eV. It is already over 1 at 0.3 eV, the lowest energy that is looked at, so no onset is given. A clear window, in which it stays under 1 just above the plasmon, is looked for only where the plasmon lies under 5 eV.", "Between 0.5 and 5 eV, a small sphere of it in water absorbs with its most prominent peak at 4.08 eV, where its cross-section for each volume is 87 μm² per μm³ and ε is −1.5 + 4.0i. The sphere's plasmon needs ε₁ near −3.5 and a small ε₂."]}, "run_times": {"this_property": ["r²SCAN single point with independent-particle optics (14 atoms, 6×6×6 k-mesh, 232 bands, k·p interpolation between the k-points): 3.0 min on 4 vCPUs (Intel Xeon)."]}}